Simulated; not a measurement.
{"conductor": "MoSi2 (C11b)", "space_group": "I4/mmm (139)", "shape": "a free-standing (001) film with both faces ending in Si that, as cut, lies 1.29 Å above the next layer, of Mo", "atoms_in_the_bare_cut's_repeat": "Mo8Si16", "nominal_thickness_nm_at_r²SCAN's_lattice": 3.13, "series": ["The (001) films of MoSi2 (C11b) with both faces ending in Si that, as cut, lies 1.29 Å above the next layer, of Mo", "Conductors' bare films of about 3 nm in thickness"], "about": "The ballistic conductance counts the channels that are open along the current, with the atoms at rest. It's the most that this perfect periodic structure could pass, with ideal contacts, and isn't a resistivity: a real line conducts far less once it's longer than a mean free path, and roughness can scatter its surface's states most.", "method": "Plane-wave PAW DFT in VASP, in r²SCAN, PBEsol, RPBE and PBEsol+SOC, at 450 eV, with the datasets Si and Mo_pv, about 15 Å of vacuum and no dipole correction. The structure is r²SCAN's, and in PBEsol and RPBE it's scaled evenly to that method's own bulk volume, without being relaxed again. PBEsol+SOC adds spin–orbit coupling to PBEsol's converged potential, without further self-consistency. The self-consistent run, which gives the work function, has a Gaussian smearing of 0.06 eV, and k-points that span 60 Å or more. In its fixed potential we took the bands and their slopes at 563 k-points in r²SCAN, on a mesh that is 3 times as fine near the Fermi level. Our own script then continued each level linearly across its cell of that mesh, found the chemical potential at 300 K, and averaged the number of open channels over the electrons' energies. The bulk's values are calculated likewise, along the same direction. The nominal thickness is that of a layer that holds the conductor's atoms at the bulk's mean volume for an atom. The excess energy is at 0 K, over as much of the bulk crystal as its atoms make. 1 fΩ m² is 10⁻¹⁵ Ω m², and one quantum is 77.5 µS.", "structure_found_by": "It's a flat cut through the crystal. It keeps r²SCAN's bulk lattice along its plane, in the shortest repeat. PBEsol relaxed all its atoms, both as cut and from a shaken start with no symmetry. The shaken one ended no lower, to within 8 meV, so r²SCAN then relaxed the other. Longer repeats and other packings weren't searched, so it needn't be the lowest form, and a real film might reconstruct or break up. r²SCAN's relaxation has 0.1 eV of smearing, and k-points that span 40 Å or more. With those it also tried a start with parallel moments and one with mixed signs. No moment of 0.1 μB stayed that lowers the cell by 3 meV, so the final runs start with no spin.", "tests": "Our sums gave free electrons' exact conductance within 1% in one, two and three dimensions, but they can miscount at a node or a small gap, usually upwards, unless the mesh there is very fine. Several metals' bulk conductances are within about 1% of those that a second code, our DFT code, gave by another method, and CoSi's and CuAl2's within 3%. A finer mesh moved most tested bulks' by at most about 1%. In seven films, of Cu, Ru, Mo, NiAl, MoP, CoSi and NbAs, a cutoff of 600 eV, 5 Å more vacuum, denser k-points or a finer mesh for the bands moved r²SCAN's conductance by at most 1.1%, its excess energy by 0.4% and its work function by 0.03 eV (0.7%). ", "lab_check": "The conductance hasn't been checked against measurements. The work functions missed our check, on 24 clean faces of ten elements, in films of 1.5 nm or more, against Derry, Kern and Worth's recommended values (as arXiv:1902.07811 quotes them). On average r²SCAN's were 0.28 eV (5.9%) off, PBEsol's 0.20 eV (4.2%) and RPBE's 0.41 eV (8.7%), mostly too low, where our mark was 5%. Their changes between faces were 38 to 43% off, against a mark of 35%, though about 89% had the right sign.", "results": {"r²SCAN": {"ballistic_conductance_along": {"[010]": {"in_quanta_of_2e2_over_h_per_nm_of_width": 6.75, "per_area_of_the_cross_section_per_fOhm_m2": 0.167, "the_bulk's_per_fOhm_m2": 0.108, "over_the_bulk's": 1.54, "quanta_with_the_chemical_potential_shifted_by_eV": {"-0.2": 7.62, "-0.1": 6.43, "+0.1": 7.11, "+0.2": 7.36}, "conductivity_over_the_bulk's_if_all_states_had_one_lifetime": 1.38}, "[110]": {"in_quanta_of_2e2_over_h_per_nm_of_width": 6.95, "per_area_of_the_cross_section_per_fOhm_m2": 0.172, "the_bulk's_per_fOhm_m2": 0.113, "over_the_bulk's": 1.53, "quanta_with_the_chemical_potential_shifted_by_eV": {"-0.2": 7.38, "-0.1": 6.38, "+0.1": 7.49, "+0.2": 7.94}, "conductivity_over_the_bulk's_if_all_states_had_one_lifetime": 1.38}}, "density_of_states_at_the_chemical_potential_per_eV_and_atom_of_the_conductor": 0.123, "the_bulk's_density_of_states": 0.0679, "work_function_eV": 4.6, "excess_energy_eV_per_atom": 0.132, "excess_energy_per_nominal_surface_J_m2": 2.46}, "PBEsol": {"lengths_scaled_by": 0.9975, "ballistic_conductance_along": {"[010]": {"in_quanta_of_2e2_over_h_per_nm_of_width": 7.35, "per_area_of_the_cross_section_per_fOhm_m2": 0.183, "the_bulk's_per_fOhm_m2": 0.118, "over_the_bulk's": 1.55, "quanta_with_the_chemical_potential_shifted_by_eV": {"-0.2": 8.17, "-0.1": 6.58, "+0.1": 8.12, "+0.2": 8.98}, "conductivity_over_the_bulk's_if_all_states_had_one_lifetime": 1.33}, "[110]": {"in_quanta_of_2e2_over_h_per_nm_of_width": 7.64, "per_area_of_the_cross_section_per_fOhm_m2": 0.19, "the_bulk's_per_fOhm_m2": 0.122, "over_the_bulk's": 1.56, "quanta_with_the_chemical_potential_shifted_by_eV": {"-0.2": 7.88, "-0.1": 6.45, "+0.1": 8.78, "+0.2": 10.0}, "conductivity_over_the_bulk's_if_all_states_had_one_lifetime": 1.33}}, "density_of_states_at_the_chemical_potential_per_eV_and_atom_of_the_conductor": 0.173, "the_bulk's_density_of_states": 0.0801, "work_function_eV": 4.5, "excess_energy_eV_per_atom": 0.14, "excess_energy_per_nominal_surface_J_m2": 2.64}, "RPBE": {"lengths_scaled_by": 1.0085, "ballistic_conductance_along": {"[010]": {"in_quanta_of_2e2_over_h_per_nm_of_width": 6.97, "per_area_of_the_cross_section_per_fOhm_m2": 0.171, "the_bulk's_per_fOhm_m2": 0.112, "over_the_bulk's": 1.53, "quanta_with_the_chemical_potential_shifted_by_eV": {"-0.2": 8.3, "-0.1": 6.41, "+0.1": 7.6, "+0.2": 8.39}, "conductivity_over_the_bulk's_if_all_states_had_one_lifetime": 1.33}, "[110]": {"in_quanta_of_2e2_over_h_per_nm_of_width": 7.19, "per_area_of_the_cross_section_per_fOhm_m2": 0.177, "the_bulk's_per_fOhm_m2": 0.116, "over_the_bulk's": 1.52, "quanta_with_the_chemical_potential_shifted_by_eV": {"-0.2": 8.01, "-0.1": 6.3, "+0.1": 8.14, "+0.2": 9.32}, "conductivity_over_the_bulk's_if_all_states_had_one_lifetime": 1.33}}, "density_of_states_at_the_chemical_potential_per_eV_and_atom_of_the_conductor": 0.159, "the_bulk's_density_of_states": 0.0802, "work_function_eV": 4.42, "excess_energy_eV_per_atom": 0.118, "excess_energy_per_nominal_surface_J_m2": 2.17}, "PBEsol+SOC": {"lengths_scaled_by": 0.9975, "ballistic_conductance_along": {"[010]": {"in_quanta_of_2e2_over_h_per_nm_of_width": 7.32, "per_area_of_the_cross_section_per_fOhm_m2": 0.182, "the_bulk's_per_fOhm_m2": 0.117, "over_the_bulk's": 1.55, "quanta_with_the_chemical_potential_shifted_by_eV": {"-0.2": 7.99, "-0.1": 6.34, "+0.1": 8.06, "+0.2": 8.89}, "conductivity_over_the_bulk's_if_all_states_had_one_lifetime": 1.28}, "[110]": {"in_quanta_of_2e2_over_h_per_nm_of_width": 7.63, "per_area_of_the_cross_section_per_fOhm_m2": 0.189, "the_bulk's_per_fOhm_m2": 0.121, "over_the_bulk's": 1.57, "quanta_with_the_chemical_potential_shifted_by_eV": {"-0.2": 7.72, "-0.1": 6.19, "+0.1": 8.75, "+0.2": 9.91}, "conductivity_over_the_bulk's_if_all_states_had_one_lifetime": 1.28}}, "density_of_states_at_the_chemical_potential_per_eV_and_atom_of_the_conductor": 0.176, "the_bulk's_density_of_states": 0.08}}, "agreement_on_the_conductance_per_area": {"[010]": {"range_across_methods_as_percent_of_their_mean": 9, "it_is": "above the bulk's in every method"}, "[110]": {"range_across_methods_as_percent_of_their_mean": 10, "it_is": "above the bulk's in every method"}}, "inside_the_film": {"about": "In r²SCAN. The shares of the conductance along [010] weigh each state by its projections on the atoms' spheres, which favour d orbitals.", "layers": 24, "spacings_of_the_top_layers_in_the_bulk_and_here_A": [[1.288, 1.222], [1.288, 1.274], [1.334, 1.298]], "percent_of_the_conductance_by_layer_from_the_top": [["Si", 6.4], ["Mo", 17.9], ["Si", 0.4], ["Si", 0.8], ["Mo", 8.1], ["Si", 0.5], ["Si", 0.5], ["Mo", 7.0], ["Si", 0.5], ["Si", 0.6], ["Mo", 6.9], ["Si", 0.6], ["Si", 0.6], ["Mo", 6.9], ["Si", 0.6], ["Si", 0.5], ["Mo", 7.0], ["Si", 0.5], ["Si", 0.5], ["Mo", 8.1], ["Si", 0.8], ["Si", 0.4], ["Mo", 17.9], ["Si", 6.4]], "surface_states": {"about": "States with over three quarters of their weight within 5 Å of the outermost atoms. We haven't tested which of them are topological.", "percent_of_the_conductance": 38, "percent_of_the_atoms_that_lie_there": 33}}, "structure_in_r²SCAN": {"repeat_A": [[3.2033, 0.0, 0.0], [0.0, 3.2033, 0.0]], "currents'_directions": {"[010]": [1.0, 0.0, 0.0], "[110]": [0.707, -0.707, 0.0]}, "atoms_A": [["Si", 1.602, 1.602, 7.563], ["Mo", 0.0, 0.0, 8.785], ["Si", 1.602, 1.602, 10.059], ["Si", 0.0, 0.0, 11.357], ["Mo", 1.602, 1.602, 12.666], ["Si", 0.0, 0.0, 13.946], ["Si", 1.602, 1.602, 15.287], ["Mo", 0.0, 0.0, 16.58], ["Si", 1.602, 1.602, 17.865], ["Si", 0.0, 0.0, 19.202], ["Mo", 1.602, 1.602, 20.493], ["Si", 0.0, 0.0, 21.781], ["Si", 1.602, 1.602, 23.119], ["Mo", 0.0, 0.0, 24.407], ["Si", 1.602, 1.602, 25.698], ["Si", 0.0, 0.0, 27.035], ["Mo", 1.602, 1.602, 28.32], ["Si", 0.0, 0.0, 29.613], ["Si", 1.602, 1.602, 30.954], ["Mo", 0.0, 0.0, 32.234], ["Si", 1.602, 1.602, 33.543], ["Si", 0.0, 0.0, 34.841], ["Mo", 1.602, 1.602, 36.115], ["Si", 0.0, 0.0, 37.337]]}, "run_times": ["r²SCAN relaxation of a bulk crystal, in VASP, 2 runs (3 atoms): 66 to 120 s each on 16 vCPUs (AMD EPYC).", "r²SCAN bands of a bulk crystal, in VASP (3 atoms): 1,870 s on 32 vCPUs (AMD EPYC).", "PBEsol relaxation of a bulk crystal, in VASP, 2 runs (3 atoms): 22 to 82 s each on 16 vCPUs (AMD EPYC).", "PBEsol bands of a bulk crystal, in VASP (3 atoms): 636 s on 32 vCPUs (AMD EPYC).", "RPBE relaxation of a bulk crystal, in VASP, 2 runs (3 atoms): 21 to 88 s each on 16 vCPUs (AMD EPYC).", "RPBE bands of a bulk crystal, in VASP (3 atoms): 575 s on 32 vCPUs (AMD EPYC).", "PBEsol bands with spin–orbit coupling of a bulk crystal, in VASP (3 atoms): 6,465 s on 32 vCPUs (AMD EPYC).", "PBEsol relaxation of a film, in VASP, 2 runs (24 atoms): 384 to 1,332 s each on 16 vCPUs (AMD EPYC, Intel Xeon).", "r²SCAN relaxation of a film, in VASP (24 atoms): 1,101 s on 16 vCPUs (AMD EPYC).", "r²SCAN single point of a film, in VASP, 2 runs (24 atoms): 2,193 to 3,171 s each on 16 vCPUs (AMD EPYC, Intel Xeon).", "r²SCAN bands of a film, in VASP (24 atoms): 10,006 s on 16 vCPUs (AMD EPYC).", "r²SCAN single point of a bulk crystal, in VASP (3 atoms): 104 s on 16 vCPUs (Intel Xeon).", "PBEsol bands of a film, in VASP (24 atoms): 3,621 s on 16 vCPUs (AMD EPYC).", "PBEsol single point of a bulk crystal, in VASP (3 atoms): 59 s on 16 vCPUs (Intel Xeon).", "RPBE bands of a film, in VASP (24 atoms): 3,782 s on 16 vCPUs (AMD EPYC).", "RPBE single point of a bulk crystal, in VASP (3 atoms): 60 s on 16 vCPUs (Intel Xeon).", "PBEsol bands with spin–orbit coupling of a film, in VASP (24 atoms): 13,621 s on 16 vCPUs (Intel Xeon)."]}